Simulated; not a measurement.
{"material": "amorphous Sr₀.₆Ta₀.₄O₁.₆ on 4H-SiC", "family": "amorphous insulators on GaN and silicon carbide", "design": {"channel": "4H-SiC", "host": "Sr", "guest": "Ta", "share": 0.4, "nitrogen": 0}, "what": "one cell of amorphous Sr₀.₆Ta₀.₄O₁.₆", "formula": "Sr24Ta16O64", "method": "Quenched from the melt with the learned potential PET-MAD, which also gave the vibrations, and relaxed with its cell in r²SCAN (our DFT code). The gap with vibrations is from one snapshot, so its difference from the gap at rest is noisy. A gap is at Γ. It passes over one filled level for every 20 anions, and up to as many empty ones that are spread over fewer than ten atoms. The optical permittivity is from r²SCAN in VASP.", "check_against_measurements": {"summary": "Barriers for holes were compared with 18 photoemission values from three groups, mostly of simple oxides on GaN. A change of insulator within one group's values was 0.63 eV off, against 1.03 eV for predicting no change, but among the metal oxides alone it was hardly better than predicting no change. Barriers for electrons failed the same check (1.6 eV off, no better than no change), and oxynitrides, the interface's own dipole and the other properties are unchecked.", "properties": {"barrier for holes": {"bar": "missed, with an error in a change of 0.63 eV, where 0.5 was allowed and predicting no change gives 1.03", "least_change_taken_as_resolved": "0.65 eV"}}, "failed": {"barrier for electrons": "an error in a change of 1.63 eV, against a bar of 0.50 and 1.60 for predicting no change"}}, "known_limit": "Against 12 measured cases on GaN and SiC, ten of this method's conduction edges were within about 0.8 eV, as often high as low. MgO's was about 3 eV too low, and that of an oxide of Al and Ti 1.5 eV too high. So a change in the barrier for electrons between insulators was no better than predicting none.", "caveats": ["By our own rule, a cell is partly crystallised if its cations' strongest Bragg peak is over half a perfect crystal's. Glassy ones have 0.15 to 0.4 of it, and some lie between.", "The hybrid's gaps of these glasses can miss those of real films by about 2 eV either way. Silica's is 9.9 eV against a measured 8.9 (Afanas'ev and Stesmans, 2000), and MgO's barriers on GaN are 2.3 eV for holes and 0.1 for electrons, against a measured 1.2 and 2.8 (Supardan and colleagues, 2019)."], "quench_ps": 13.8, "partly_crystallised": false, "density_g_cm3": 5.686, "optical_permittivity_zz": 3.201, "gap_ev": {"r2scan": 4.254, "hse06": 5.268, "dielectric_dependent_pbe0": 6.577, "dielectric_dependent_pbe0_with_vibrations": 6.379}, "cations": {"Sr": {"anions_around": 6.375, "median_bond_angstrom": 2.542}, "Ta": {"anions_around": 5.062, "median_bond_angstrom": 1.907}}, "largest_force_left_ev_angstrom": 0.04, "structure_from_learned_potential": {"lattice_angstrom": [[12.222, 0.0, 0.0], [0.0, 12.222, 0.0], [0.0, 0.0, 12.222]], "sites_fractional": [["Sr", 0.7393, 0.5693, 0.4684], ["O", 0.5842, 0.9491, 0.1722], ["O", 0.1159, 0.0836, 0.2005], ["Sr", 0.159, 0.0859, 0.5502], ["Ta", 0.4582, 0.0434, 0.5285], ["O", 0.7858, 0.2374, 0.2128], ["O", 0.5068, 0.0999, 0.6611], ["Ta", 0.5928, 0.4855, 0.6905], ["O", 0.7159, 0.7718, 0.4963], ["O", 0.3222, 0.5036, 0.1123], ["O", 0.3417, 0.1319, 0.5068], ["Ta", 0.5148, 0.2274, 0.9948], ["O", 0.2789, 0.4976, 0.787], ["O", 0.9642, 0.1114, 0.5365], ["Ta", 0.8442, 0.3664, 0.2662], ["Sr", 0.9201, 0.5209, 0.7534], ["Ta", 0.1737, 0.945, 0.2394], ["O", 0.2015, 0.6672, 0.0516], ["Sr", 0.0293, 0.7762, 0.0218], ["Sr", 0.902, 0.8276, 0.3473], ["O", 0.6373, 0.8131, 0.7206], ["Sr", 0.4596, 0.7428, 0.6774], ["Sr", 0.0379, 0.794, 0.6456], ["O", 0.3151, 0.714, 0.8234], ["O", 0.9388, 0.5196, 0.5387], ["O", 0.5654, 0.6553, 0.3662], ["O", 0.4073, 0.906, 0.8036], ["Ta", 0.4527, 0.5708, 0.4284], ["O", 0.7561, 0.4796, 0.197], ["O", 0.6473, 0.1741, 0.9453], ["O", 0.2986, 0.9776, 0.1551], ["O", 0.2052, 0.9097, 0.6699], ["Sr", 0.6349, 0.1206, 0.2382], ["Sr", 0.4134, 0.5403, 0.9314], ["O", 0.88, 0.6389, 0.3542], ["Ta", 0.2558, 0.8702, 0.8108], ["O", 0.7372, 0.985, 0.6482], ["O", 0.1892, 0.3271, 0.2332], ["Ta", 0.1002, 0.3526, 0.3507], ["Sr", 0.2093, 0.4474, 0.5992], ["O", 0.8394, 0.4241, 0.9147], ["Sr", 0.8365, 0.2232, 0.9906], ["Sr", 0.378, 0.3739, 0.2419], ["Ta", 0.3088, 0.6579, 0.1588], ["Ta", 0.7622, 0.8257, 0.6284], ["O", 0.9849, 0.4636, 0.3009], ["Sr", 0.9112, 0.3088, 0.551], ["O", 0.1611, 0.3017, 0.9419], ["O", 0.5106, 0.3604, 0.668], ["Ta", 0.8266, 0.0509, 0.5288], ["Sr", 0.93, 0.0933, 0.2468], ["Sr", 0.2202, 0.1202, 0.0368], ["Sr", 0.2574, 0.7775, 0.4426], ["O", 0.9791, 0.1722, 0.863], ["O", 0.7379, 0.4556, 0.6611], ["O", 0.4741, 0.4201, 0.4132], ["O", 0.1175, 0.771, 0.8289], ["O", 0.0646, 0.7202, 0.4533], ["O", 0.181, 0.9536, 0.3918], ["O", 0.5612, 0.5833, 0.8027], ["O", 0.3569, 0.5897, 0.308], ["O", 0.4738, 0.3484, 0.9155], ["O", 0.0342, 0.3629, 0.7125], ["O", 0.7956, 0.0127, 0.3823], ["O", 0.7399, 0.8073, 0.2163], ["O", 0.1473, 0.4957, 0.4125], ["O", 0.4148, 0.1238, 0.9472], ["Ta", 0.0051, 0.5824, 0.4193], ["O", 0.7929, 0.0395, 0.1083], ["O", 0.9655, 0.2679, 0.34], ["Ta", 0.833, 0.5002, 0.0473], ["Ta", 0.0894, 0.2601, 0.8136], ["O", 0.7588, 0.1854, 0.5537], ["O", 0.2503, 0.7783, 0.2462], ["O", 0.5046, 0.2482, 0.1466], ["O", 0.9437, 0.5982, 0.0595], ["O", 0.356, 0.6249, 0.5352], ["O", 0.5589, 0.0855, 0.422], ["O", 0.5622, 0.5714, 0.5689], ["O", 0.7067, 0.5847, 0.0133], ["O", 0.1955, 0.1877, 0.731], ["O", 0.0717, 0.5477, 0.8873], ["Sr", 0.5997, 0.8659, 0.3577], ["Sr", 0.3863, 0.2305, 0.758], ["O", 0.2137, 0.9528, 0.9289], ["O", 0.1409, 0.2884, 0.4819], ["O", 0.8342, 0.8276, 0.0062], ["O", 0.9187, 0.3721, 0.113], ["Sr", 0.5973, 0.9973, 0.8045], ["O", 0.0372, 0.8771, 0.2023], ["Sr", 0.4368, 0.9074, 0.0376], ["Sr", 0.1119, 0.4618, 0.0633], ["Ta", 0.7269, 0.9024, 0.09], ["Sr", 0.717, 0.7233, 0.8804], ["O", 0.4393, 0.7052, 0.0958], ["O", 0.768, 0.3795, 0.4021], ["O", 0.8491, 0.7261, 0.7098], ["O", 0.1171, 0.6097, 0.6694], ["Sr", 0.6322, 0.6422, 0.1785], ["O", 0.6267, 0.8809, 0.9684], ["O", 0.8941, 0.8949, 0.5547], ["Ta", 0.1786, 0.6164, 0.8075], ["Sr", 0.6026, 0.2811, 0.5012], ["O", 0.4401, 0.8901, 0.5112]]}, "structure_after_r2scan": {"lattice_angstrom": [[12.023, 0.149, 0.399], [0.149, 12.233, -0.276], [0.399, -0.276, 11.979]], "sites_fractional": [["Sr", 0.7907, 0.5785, 0.4996], ["O", 0.5776, 0.9364, 0.1869], ["O", 0.1115, 0.1212, 0.2761], ["Sr", 0.1629, 0.0847, 0.5545], ["Ta", 0.4674, 0.0664, 0.5321], ["O", 0.7507, 0.2447, 0.2358], ["O", 0.5214, 0.1089, 0.6664], ["Ta", 0.5958, 0.4613, 0.7046], ["O", 0.7371, 0.7763, 0.5], ["O", 0.2965, 0.5192, 0.1004], ["O", 0.346, 0.1592, 0.5355], ["Ta", 0.5457, 0.2682, 0.9579], ["O", 0.2875, 0.4895, 0.8108], ["O", 0.9674, 0.1186, 0.5638], ["Ta", 0.8401, 0.3681, 0.2566], ["Sr", 0.9314, 0.5249, 0.7464], ["Ta", 0.1808, 0.9766, 0.2494], ["O", 0.1273, 0.6231, 0.2212], ["Sr", 0.036, 0.7985, 0.0225], ["Sr", 0.9254, 0.819, 0.3568], ["O", 0.6526, 0.8138, 0.7345], ["Sr", 0.476, 0.745, 0.689], ["Sr", 0.0616, 0.7764, 0.6392], ["O", 0.32, 0.7182, 0.839], ["O", 0.9945, 0.5047, 0.509], ["O", 0.5389, 0.6956, 0.388], ["O", 0.407, 0.9065, 0.8288], ["Ta", 0.4798, 0.5756, 0.4573], ["O", 0.7485, 0.4908, 0.1943], ["O", 0.6252, 0.136, 0.9667], ["O", 0.3009, 0.0273, 0.1589], ["O", 0.223, 0.9041, 0.6706], ["Sr", 0.5937, 0.1283, 0.1933], ["Sr", 0.4384, 0.5514, 0.9475], ["O", 0.9146, 0.6283, 0.3452], ["Ta", 0.2523, 0.8779, 0.8197], ["O", 0.7478, 0.9893, 0.6684], ["O", 0.1983, 0.2945, 0.1857], ["Ta", 0.1003, 0.2977, 0.3172], ["Sr", 0.1835, 0.4441, 0.5698], ["O", 0.7044, 0.3365, 0.9599], ["Sr", 0.8251, 0.1819, 0.9892], ["Sr", 0.3562, 0.3997, 0.2414], ["Ta", 0.2882, 0.6546, 0.1898], ["Ta", 0.7815, 0.8274, 0.6354], ["O", 0.9998, 0.4279, 0.2664], ["Sr", 0.9141, 0.3121, 0.5419], ["O", 0.112, 0.2929, 0.9455], ["O", 0.5101, 0.373, 0.6143], ["Ta", 0.8322, 0.0569, 0.5479], ["Sr", 0.9085, 0.0825, 0.2525], ["Sr", 0.2435, 0.1557, 0.0209], ["Sr", 0.2994, 0.7908, 0.4405], ["O", 0.9515, 0.1559, 0.8323], ["O", 0.7496, 0.4466, 0.674], ["O", 0.4934, 0.4413, 0.3762], ["O", 0.1224, 0.7793, 0.8311], ["O", 0.1105, 0.696, 0.4459], ["O", 0.2026, 0.9537, 0.398], ["O", 0.5592, 0.5939, 0.7855], ["O", 0.3506, 0.6118, 0.3175], ["O", 0.5384, 0.3772, 0.8363], ["O", 0.0336, 0.356, 0.7098], ["O", 0.812, 0.995, 0.4026], ["O", 0.747, 0.7976, 0.2186], ["O", 0.176, 0.4444, 0.3624], ["O", 0.4157, 0.2032, 0.9117], ["Ta", 0.0551, 0.571, 0.3699], ["O", 0.7802, 0.029, 0.1111], ["O", 0.9422, 0.2568, 0.33], ["Ta", 0.7646, 0.4606, 0.0303], ["Ta", 0.0695, 0.2448, 0.8068], ["O", 0.756, 0.1889, 0.5444], ["O", 0.255, 0.814, 0.2119], ["O", 0.4998, 0.3037, 0.1049], ["O", 0.8562, 0.538, 0.9356], ["O", 0.3578, 0.6237, 0.5519], ["O", 0.5598, 0.1016, 0.4066], ["O", 0.5879, 0.5649, 0.566], ["O", 0.6383, 0.5557, 0.0171], ["O", 0.1956, 0.1731, 0.7418], ["O", 0.1068, 0.6041, 0.9563], ["Sr", 0.6244, 0.8867, 0.3746], ["Sr", 0.3819, 0.2641, 0.7286], ["O", 0.1935, 0.9661, 0.9398], ["O", 0.1265, 0.2695, 0.4651], ["O", 0.8409, 0.8156, 0.0008], ["O", 0.8851, 0.358, 0.0863], ["Sr", 0.5857, 0.9955, 0.8159], ["O", 0.0418, 0.9188, 0.2044], ["Sr", 0.4246, 0.8819, 0.0663], ["Sr", 0.0976, 0.4529, 0.0788], ["Ta", 0.723, 0.8865, 0.0951], ["Sr", 0.7197, 0.6976, 0.8822], ["O", 0.4249, 0.6916, 0.1038], ["O", 0.7782, 0.4083, 0.4016], ["O", 0.8607, 0.7084, 0.693], ["O", 0.1152, 0.5939, 0.7004], ["Sr", 0.6075, 0.6465, 0.1969], ["O", 0.6212, 0.8514, 0.9832], ["O", 0.9182, 0.8919, 0.5674], ["Ta", 0.1967, 0.616, 0.8272], ["Sr", 0.6214, 0.2949, 0.4487], ["O", 0.4518, 0.9137, 0.5175]]}, "run_times": ["r²SCAN and HSE06 on the channel's crystal in our DFT code (8 atoms): 8 s on 16 vCPUs (Intel Xeon).", "melt, quench and vibrations of the glass with PET-MAD, 6 runs (104 atoms): 2,223 to 2,954 s each on 4 vCPUs (AMD EPYC).", "r²SCAN relaxation of the glass in our DFT code, 6 runs (104 atoms): 167 to 684 s each on 16 vCPUs (AMD EPYC).", "levels of the glass in our DFT code, once with HSE06 and twice with dielectric-dependent PBE0, 6 runs (104 atoms): 292 to 450 s each on 16 vCPUs (AMD EPYC).", "melt and quench of the insulator on the channel with PET-MAD, 10 runs (271 atoms): 1,277 to 4,691 s each on 16 vCPUs (AMD EPYC).", "r²SCAN relaxation of the stack in our DFT code, 10 runs (367 atoms): 240 to 507 s each on 16 vCPUs (AMD EPYC)."]}